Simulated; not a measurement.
{"formula": "Ba2MgRh4Sn3", "space_group": "P-4m2", "property": "Bader charges", "method": {"name": "r²SCAN, with Bader's analysis of the density", "program": "our DFT code", "known_error": "In our tests on over 100 crystals, our DFT code's and VASP's mean charges of an element differed by 0.01 e in the median, and by about 0.3 e at most, in perchlorates, where our DFT code's match a calculation with all the electrons."}, "notes": ["Sites are numbered by element in the order of the structure's list, and are given only where an element's atoms differ by 0.05 e or more.", "A Bader charge is not an oxidation state: in a salt it's usually smaller, and in an alloy it also counts how the atoms share the space.", "Our own script averages the atoms' charges, and gives any maximum of the density on a bond between two like atoms of a non-metal or metalloid to those atoms.", "Electrons between the atoms, as in an electride, count as an atom's unless the density has a maximum there.", "The values leave out spin–orbit coupling."], "structure": {"cell": {"a": 4.524, "c": 11.216}, "sites": [["Ba", "2g", 0, 0.5, 0.2515], ["Mg", "1a", 0, 0, 0], ["Rh", "1c", 0.5, 0.5, 0.5], ["Rh", "1d", 0, 0, 0.5], ["Rh", "2g", 0, 0.5, 0.8685], ["Sn", "1b", 0.5, 0.5, 0], ["Sn", "2g", 0, 0.5, 0.6212]], "relaxed_in": "r²SCAN", "starting_structure": "a calculated one from the Alexandria database"}, "values": {"mean_charges_e": {"Ba": 1.25, "Mg": 1.49, "Rh": -1.09, "Sn": 0.12}, "charges_of_unlike_sites_e": {"Rh1": -0.73, "Rh2": -0.73, "Rh3": -1.45, "Sn1": -0.02, "Sn2": 0.2}, "mean_basin_volumes_Å3": {"Ba": 25.3, "Mg": 7.0, "Rh": 25.6, "Sn": 23.1}}, "ground_state": {"method": "r²SCAN", "program": "our DFT code", "energy_above_hull_meV_per_atom": 61, "magnetic_order": "none"}, "run_times": {"this_property": ["Our DFT code, r²SCAN single point with Bader charges (10 atoms, 384 k-points): 53 s on 4 vCPUs (AMD EPYC)."]}}